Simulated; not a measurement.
{"formula": "Zr5Ge3", "space_group": "I4/mcm", "property": "optical response and colour of a metal", "method": {"name": "r²SCAN", "program": "dft", "known_error": "In our tests on 21 metals, its reflectance near 633 nm missed the measured one by 4 percentage points in the median, but by 19 to 28 in copper, TiN and AuAl₂, and in an earlier test by 38 in VN."}, "notes": ["The spectrum is that of independent particles, without local fields or spin–orbit coupling. The free electrons' damping isn't calculated, but taken as 0.1 eV. The transitions between bands are smeared by 0.1 eV, and their lifetimes, which would smooth peaks and dips, are left out.", "A reflectance is a flat surface's at normal incidence, and the colour is that of its mirror reflection in daylight. They and ε are means over polarisations. The film is free-standing and has that mean ε, and the sunlight is AM1.5G. The sphere is far smaller than the wavelength, and a value for a range is a mean over photon energy.", "The lowest plasmon is taken as the first energy at which ε₁ rises through zero with an ε₂ under 2, or under 5 if that zero is sharp. The strongest peak of energy loss can lie far higher. Over 8 eV ε₁ often grazes zero, so the plasmon can be many eV wide, and another zero could have counted. Its energy hasn't been tested against measurement."], "values": {"unscreened_plasma_energy_of_free_electrons_eV": 2.56, "least_unscreened_plasma_energy_over_polarisations_eV": 1.76, "polarisation_of_plasmon_and_onset": "across c", "lowest_plasmon_eV": 17.41, "interband_onset_eV": null, "reflectance_percent": {"450 nm": 43, "550 nm": 47, "633 nm": 48, "650 nm": 49}, "permittivity_at_633_nm": {"ε1": 4.6, "ε2": 17}, "interband_ε2": {"0.5 eV": 82, "0.75 eV": 39, "1 eV": 25, "1.25 eV": 21, "1.5 eV": 17, "2 eV": 17, "3 eV": 13, "5 eV": 12}, "colour_CIELAB": {"L*": 74, "a*": 0, "b*": 3, "C*": 3}, "sunlight_absorbed_by_an_opaque_piece_percent": 48, "daylight_through_a_10_nm_film_percent": 27, "width_of_hyperbolic_range_eV": 0.0, "absorption_of_a_small_sphere_in_water_um2_per_um3": {"400 to 700 nm": 14, "700 to 1350 nm": 6.5}, "mean_interband_ε2_from_800_to_2500_nm": 32}, "structure": {"cell": {"a": 7.1, "c": 12.553}, "sites": [["Zr", "4c", 0, 0, 0], ["Zr", "16l", 0.1616, 0.6616, 0.1502], ["Ge", "4a", 0, 0, 0.25], ["Ge", "8h", 0.3645, 0.8645, 0]], "relaxed_in": "r²SCAN", "starting_structure": "a calculated one from the Alexandria database"}, "ground_state": {"method": "r²SCAN", "program": "dft", "energy_above_hull_meV_per_atom": 62, "magnetic_order": "none"}, "notes_on_the_results": {"notes": ["The free electrons' plasma energy is 2.56 eV (2.9 across c and 1.8 along c). The plasmon is given for light polarised across c, where the crystal conducts best. That polarisation's ε₁ first rises through zero at 1.21 eV, but with an ε₂ of 21 that is too damped to count as a plasmon. The lowest zero that is sharp, or has little loss, is the plasmon at 17.41 eV.", "Up to 8 eV, the mean ε₂ of the transitions between bands has a local peak of 12 at 6.2 eV. For light polarised across c, the ε₂ of the transitions between bands is already over 1 at 0.3 eV, the lowest energy that is looked at, so no onset is given. A clear window, in which it stays under 1 just above the plasmon, is looked for only where the plasmon lies under 5 eV.", "The absorption of a small sphere of it in water has no strong, clear peak between 0.5 and 5 eV, but rises to 42 μm² per μm³ by 5 eV. The sphere's plasmon needs ε₁ near −3.5 and a small ε₂.", "From 4.50 eV to 5.29 eV, ε₁ is negative for one polarisation and positive for another, and that is the widest of several such stretches. But to count as hyperbolic it has to be larger in size than ε₂ in both, and no such range is 0.05 eV wide. Within that stretch it comes nearest at 4.84 eV, where ε is 1.9 + 12i across c and −2.0 + 12i along c.", "The remaining notes are on the crystal's structure and ground state.", "The crystal lies 62 meV per atom above another structure of this formula, one from the Materials Project in space group P6_3/mcm."]}, "run_times": {"this_property": ["r²SCAN single point with independent-particle optics (16 atoms, 200 k-points, 100-point k-mesh for the optics, 244 bands, k·p interpolation between the k-points): 2.2 min on 4 vCPUs (AMD EPYC)."]}}